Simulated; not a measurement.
{"formula": "Ca2ZnBi2", "space_group": "Cmc2_1", "property": "infrared spectrum", "method": {"name": "r²SCAN+rVV10, from the harmonic vibrations at Γ and the Born charges, with the response to a field in r²SCAN", "program": "dft", "known_error": "In our tests of r²SCAN on 200 measured infrared and Raman lines of 41 crystals, half of the frequencies were within 1.6% and nine in ten within 7%, soft ones worst, but no intensity was compared with a measurement."}, "notes": ["By symmetry, the optical modes are 5A2, seen in Raman spectra alone; and 9A1 + 4B1 + 9B2, seen in both Raman and infrared spectra.", "Only a few kinds of bond are examined in naming a mode's motion, so it may also stretch others.", "The lines are at their harmonic, transverse frequencies. Stability away from Γ wasn't calculated. Intensities are areas, averaged over directions and for a mole of the formula as it's written. A relative one has the largest as 100, and is null where symmetry forbids the line. Brackets give the direction of the field that is absorbed. Only the main shares of the kinetic energy are given.", "The remaining notes are on the crystal's structure and ground state.", "Without spin–orbit coupling, the gap in r²SCAN+rVV10 of a compound of Pb, Bi or Po can be far wider than the real one, as it is in PbTe and Bi₂Te₃.", "With spin–orbit coupling a gap in r²SCAN+rVV10 is usually too narrow, so it needn't be nearer the real one than the gap without."], "caution": "Some of these results are doubtful; see the notes after them.", "values": {"infrared_active_lines": 22, "strongest_line_cm-1": null}, "structure": {"cell": {"a": 4.629, "b": 17.256, "c": 7.296}, "sites": [["Ca", "4a", 0, 0.0162, 0], ["Ca", "4a", 0, 0.2028, 0.3004], ["Zn", "4a", 0, 0.4094, 0.1629], ["Bi", "4a", 0, 0.1697, 0.7613], ["Bi", "4a", 0, 0.429, 0.7758]], "relaxed_in": "r²SCAN+rVV10", "starting_structure": "a calculated one, made by putting other elements into a structure from the Materials Project or the Crystallography Open Database and relaxing it with the learned potential PET-OMat"}, "ground_state": {"method": "r²SCAN+rVV10", "program": "dft", "energy_above_hull_meV_per_atom": 8, "magnetic_order": "none"}, "notes_on_the_results": {"notes": ["In r²SCAN+rVV10 the gap is only 0.24 eV, under the 0.3 eV that we ask of an infrared spectrum. So the spectrum's numbers are only as calculated, and none but the number of lines counts as a value.", "The Born charges, as means over directions and each element's atoms, are 2.30 for Ca, 1.73 for Zn and −3.16 for Bi. A line's dipole needn't follow from the mean Born charges, since their principal values run from 1.32 to 3.62 for Ca and from 1.46 to 2.11 for Zn.", "Spin–orbit coupling closes the gap in r²SCAN+rVV10, so these values, which leave it out, may be far off.", "The remaining notes are on the crystal's structure and ground state.", "Spin–orbit coupling takes the ground state's density of states at the Fermi level from 0.00 to 0.02 per eV per atom."]}, "run_times": {"this_property": ["r²SCAN+rVV10 finite-difference Γ-point phonons with their ground state (10 atoms, 160 k-points): 3.3 min on 16 vCPUs (AMD EPYC).", "r²SCAN DFPT permittivity and Born charges with their ground state (10 atoms, 160 k-points, 1,170-point k-mesh for the density and further k-points of its own for the field's response): 3.5 min on 16 vCPUs (AMD EPYC).", "Together these used 1.8 vCPU-hours."]}}